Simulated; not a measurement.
{"formula": "K3PtO2", "space_group": "Pnnm", "property": "band gap", "method": {"name": "HSE06, without phonons or spin–orbit coupling", "program": "dft", "known_error": "In our one test on a magnet of a 4d or 5d metal HSE06's gap was about 2 eV wider than the measured one, and in 44 magnetic insulators of 3d metals it missed by 0.7 eV on average."}, "notes": ["Whether the gap is direct is judged in the zone of the magnetic cell, which is twice as large as the crystal's primitive cell and folds its bands.", "Spin–orbit coupling, which is left out, may change this gap.", "The remaining notes are on the crystal's structure and ground state.", "The magnetic orders were compared without spin–orbit coupling, which is strong on Pt, and can change which is lowest.", "r²SCAN can choose the wrong magnetic order, or give one to a crystal that really has none."], "caution": "Some of these results are doubtful; see the notes after them.", "values": {"band_gap_eV": 1.76, "gap_type": "direct", "least_direct_gap_eV": 1.76, "band_gap_with_spin_orbit_eV": null, "sizes_of_the_largest_moments_within_atomic_spheres_μB": {"Pt": 0.43, "O": 0.2}}, "structure": {"cell": {"a": 5.761, "b": 10.623, "c": 4.342}, "sites": [["K", "2a", 0, 0, 0], ["K", "4g", 0.3977, 0.2295, 0], ["Pt", "2c", 0, 0.5, 0], ["O", "4g", 0.2588, 0.6169, 0]], "relaxed_in": "r²SCAN", "starting_structure": "a calculated one from the Open Quantum Materials Database"}, "ground_state": {"method": "r²SCAN", "program": "dft", "energy_above_hull_meV_per_atom": 16, "band_gap_eV": 0.39, "band_gap_with_spin_orbit_eV": 0.4, "magnetic_order": "antiferromagnetic", "kind_of_order_is_decided_in_this_method": false}, "notes_on_the_results": {"notes": ["HSE06 can hold up moments and open a false gap in a compound of a 4d or 5d metal that is really a metal, as many ruthenates and molybdates are.", "HSE06 with spin–orbit coupling isn't set up here for magnets. The change that the coupling makes in r²SCAN would leave a gap of 1.76 eV, but what it does to this partly filled shell there needn't hold in HSE06.", "The remaining notes are on the crystal's structure and ground state.", "The crystal lies 16 meV per atom above another structure of this formula, one built by analogy in space group P4_12_12.", "The magnetic order is undecided, since the lowest states are too close to rank with confidence.", "The gap depends on the order: in r²SCAN and on the same k-points, another state, with a net moment of 1.0 μB per formula unit, has a gap that is 0.12 eV narrower."]}, "run_times": {"this_property": ["HSE06 single point with band energies (24 atoms, 18 k-points, bands at 6 k-points, spin-polarised): 48 s on 16 vCPUs (AMD EPYC)."]}}